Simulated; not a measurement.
{"formula": "Ga2Se2S", "space_group": "Cc", "property": "Seebeck coefficient against doping and temperature", "of": {"carriers": "electrons"}, "method": {"name": "Boltzmann equation at a constant relaxation time, on HSE06's bands with spin–orbit coupling, as our own script fitted them to its levels and r²SCAN's", "program": "The DFT code and BoltzTraP2 26.3.1", "known_error": "In our only tests with gaps over 1 eV in r²SCAN, on three oxides and TiCoSb, whose gaps reach 2.2 eV, it fell short of all 14 measured coefficients, typically by a third."}, "notes": ["BoltzTraP2 interpolated the bands from 195 k-points that symmetry leaves distinct, and misses further points near the edges by about 1 meV.", "Each mass is that of one parabolic band with as many electrons and the same conductivity or Seebeck coefficient.", "The values without an axis are for grains of all orientations side by side. In so low a symmetry the axes are the conductivity's principal ones, which are found anew at each doping and temperature.", "While one sign of carrier conducts, the coefficient depends on how the relaxation time changes with energy, and not on its length. The second set of values has scattering in proportion to the density of states, which in doped crystals missed measurements by more, nearly always falling short, and sometimes had the wrong sign.", "Doping only moves the Fermi level in the static crystal's bands, which is crude at 10²¹ per cm³. Phonon drag and polarons are left out, and whether the crystal can be so doped or so heated isn't calculated.", "The remaining notes are on the crystal's structure and ground state.", "The gap in r²SCAN is typically 20 to 30% too narrow, by our tests."], "caution": "Some of these results are doubtful; see the notes after them.", "structure": {"cell": {"a": 11.625, "b": 6.636, "c": 7.375, "beta": 120.89}, "sites": [["Ga", "4a", 0, 0.0615, 0], ["Ga", "4a", 0.1574, 0.3972, 0.4925], ["Se", "4a", 0.0217, 0.4161, 0.1071], ["Se", "4a", 0.3595, 0.3997, 0.1147], ["S", "4a", 0.1965, 0.0894, 0.6265]], "relaxed_in": "r²SCAN", "starting_structure": "a calculated one from the Open Quantum Materials Database"}, "values": {"net_doping_per_cm3": [1e+18, 1e+19, 1e+20, 1e+21], "seebeck_coefficient_microvolt_per_K": {"300 K": [-300, -126, -34, null], "600 K": [-391, -203, -70, null], "900 K": [-453, -261, -117, null]}, "seebeck_coefficient_with_scattering_by_density_of_states_microvolt_per_K": {"300 K": [-249, -86, -10, null], "600 K": [-335, -150, -22, null], "900 K": [-388, -196, -41, null]}, "seebeck_coefficient_by_axis_microvolt_per_K": {"best conducting": {"300 K": [-301, -127, -37, null], "600 K": [-394, -206, -74, null], "900 K": [-456, -265, -118, null]}, "second": {"300 K": [-300, -125, -32, null], "600 K": [-390, -202, -69, null], "900 K": [-453, -261, -122, null]}, "third": {"300 K": [-298, -125, -31, null], "600 K": [-389, -200, -65, null], "900 K": [-448, -256, -112, null]}}, "conductivity_over_relaxation_time_1e18_per_ohm_m_s": {"300 K": [0.12, 1.2, 9.2, null], "600 K": [0.11, 1.1, 8.8, null], "900 K": [0.1, 1.0, 8.0, null]}, "conductivity_over_relaxation_time_by_axis_1e18_per_ohm_m_s": {"best conducting": {"300 K": [0.15, 1.5, 12, null], "600 K": [0.14, 1.4, 12, null], "900 K": [0.13, 1.3, 11, null]}, "second": {"300 K": [0.11, 1.1, 8.0, null], "600 K": [0.1, 0.99, 7.7, null], "900 K": [0.092, 0.89, 7.0, null]}, "third": {"300 K": [0.11, 1.0, 7.4, null], "600 K": [0.097, 0.93, 7.0, null], "900 K": [0.086, 0.83, 6.3, null]}}, "fermi_level_above_the_conduction_band_bottom_eV": {"300 K": [-0.02, 0.06, 0.3, null], "600 K": [-0.1, 0.03, 0.29, null], "900 K": [-0.21, -0.02, 0.25, null]}, "conductivity_mass_in_electron_masses": {"300 K": [0.23, 0.24, 0.31, null], "600 K": [0.25, 0.25, 0.32, null], "900 K": [0.27, 0.28, 0.35, null]}, "seebeck_mass_in_electron_masses": {"300 K": [0.22, 0.22, 0.24, null], "600 K": [0.23, 0.23, 0.26, null], "900 K": [0.24, 0.25, 0.31, null]}, "highest_power_factor_over_relaxation_time_1e10_W_per_m_K2_s": {"300 K": 1.9, "600 K": 9.3, "900 K": 26}, "doping_at_that_power_factor_per_cm3": {"300 K": 9e+18, "600 K": 3e+20, "900 K": 5e+20}, "seebeck_coefficient_at_that_power_factor_microvolt_per_K": {"300 K": -131, "600 K": -68, "900 K": -106}, "with_a_coefficient_of_at_least_100_microvolt_per_K": {"highest_power_factor_over_relaxation_time_1e10_W_per_m_K2_s": {"600 K": 5.1}, "doping_at_that_power_factor_per_cm3": {"600 K": 3e+19}, "seebeck_coefficient_at_that_power_factor_microvolt_per_K": {"600 K": -136}}, "gap_of_these_bands_eV": 2.56}, "ground_state": {"method": "r²SCAN", "program": "dft", "energy_above_hull_meV_per_atom": 4, "magnetic_order": "none"}, "notes_on_the_results": {"notes": ["The bands are r²SCAN's, corrected by a fit to HSE06's own levels at 37 k-points. Near the edges the fit misses a point that is left out of it by about 2 meV, on average.", "The bands have a gap of 2.56 eV, against a gap of 2.02 eV in r²SCAN with spin–orbit coupling.", "Within 0.3 eV of their bottom, the conduction bands have minima at Γ (one valley).", "A null Seebeck coefficient at one doping is where the Fermi level would lie over 0.5 eV beyond the gap, which wasn't calculated.", "The highest power factor is sought among the dopings of 10¹⁷ to 10²¹ per cm³ that give the coefficient the carriers' own sign, and leave the Fermi level within 0.5 eV of the gap. At 600 and 900 K it is still rising at one of those limits. At 600 K its coefficient is under 100 μV/K in size, so the carriers' own conduction of heat would leave a poor thermoelectric."]}, "run_times": {"this_property": ["r²SCAN+SOC single point with band energies, 7 runs (10 atoms, 36 k-points): from 13 s (bands at 4 k-points) to 38 s (bands at 60 k-points) on 16 vCPUs (AMD EPYC), summing to 3.0 min.", "Gaussian-process model of a hybrid's correction to the bands, 3 runs: 2 s each on 4 vCPUs (AMD EPYC), summing to 6 s.", "HSE06+SOC single point with band energies, 2 runs (10 atoms, 16 k-points, light settings): 2.5 min (bands at 12 k-points) and 3.6 min (bands at 18 k-points) on 16 vCPUs (AMD EPYC).", "BoltzTraP2, band interpolation and Boltzmann transport (10 atoms, 16 bands, 195 irreducible k-points): 22 s on 4 vCPUs (AMD EPYC).", "BoltzTraP2, band interpolation and search for valleys (10 atoms, 16 bands, 195 irreducible k-points): 12 s on 4 vCPUs (AMD EPYC).", "Together these used 2.5 vCPU-hours."]}}